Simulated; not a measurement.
{"formula": "BiGa2OF7", "space_group": "Imm2", "property": "relaxed structure and formation energy", "method": {"name": "r²SCAN", "program": "dft", "known_error": "On oxides and halides in our tests, it missed measured formation enthalpies by 0.07 eV per atom and volumes by 1% on average. Its competing phases and elements may have used any of our builds. Put on one zero, their energies agreed within 0.13 meV per atom in nine of ten, but about one magnetic run in fifty ended in another state."}, "notes": ["A learned potential took the relaxation's first steps, and DFT finished it. No distortion of lower symmetry was looked for, except any that an order of spins or orbitals brings, so the crystal may be unstable against one.", "The values with spin–orbit coupling rest on a further run, with no atom moved. All the others leave it out. In our tests on four compounds of Pb, formation energies lay 0.12 eV per atom below measured enthalpies on average without the coupling, and 0.03 below with it.", "The hull is built from a list of measured and predicted phases of these elements, in the same method. Most of those were relaxed by a learned potential and then loosely by DFT, which in a few left the potential's cell as it was.", "Without spin–orbit coupling, which lowers free atoms of Tl, Pb, Bi and Po, the cohesive energy is too high.", "A label such as F1 counts that element's sites, in the structure's order.", "Our list of phases has no other structure of this formula, so none was compared.", "With spin–orbit coupling a gap in r²SCAN is usually too narrow, so it needn't be nearer the real one than the gap without."], "structure": {"cell": {"a": 5.9, "b": 7.218, "c": 7.317}, "sites": [["Bi", "2a", 0, 0, 0], ["Ga", "4c", 0.2466, 0, 0.4572], ["O", "2a", 0, 0, 0.2912], ["F", "2a", 0, 0, 0.6398], ["F", "2b", 0, 0.5, 0.1263], ["F", "2b", 0, 0.5, 0.7893], ["F", "8e", 0.2498, 0.2396, 0.9799]], "relaxed_in": "r²SCAN", "before_relaxation": {"source": "a calculated one, made by putting other elements into a structure from the Materials Project or the Crystallography Open Database and relaxing it with the learned potential PET-OMat", "space_group": "Imm2", "cell": {"a": 6.012, "b": 7.291, "c": 7.42}, "sites": [["Bi", "2a", 0, 0, 0], ["Ga", "4c", 0.2461, 0, 0.4568], ["O", "2a", 0, 0, 0.2937], ["F", "2a", 0, 0, 0.6437], ["F", "2b", 0, 0.5, 0.126], ["F", "2b", 0, 0.5, 0.7884], ["F", "8e", 0.2493, 0.2365, 0.9788]]}}, "values": {"formation_energy_eV_per_atom": -2.607, "energy_above_hull_meV_per_atom": 66, "cohesive_energy_eV_per_atom": 4.15, "band_gap_eV": 5.09, "gap_is_direct": false, "least_direct_gap_eV": 5.1, "density_g_per_cm3": 5.3, "volume_Å3_per_atom": 14.16, "magnetic_order": "none", "formation_energy_with_spin_orbit_eV_per_atom": -2.555, "band_gap_with_spin_orbit_eV": 4.38, "least_direct_gap_with_spin_orbit_eV": 4.47, "dimensions_of_bonding": 3, "is_polar": true, "nearest_neighbours_Å": {"Ga–F": 1.89, "Ga–O": 1.89, "Bi–O": 2.13}, "neighbours": {"Bi": "1 O at 2.13 Å and 5 F (4 at 2.28 and 1 at 2.64 Å)", "Ga": "5 F at 1.89 to 1.98 Å and 1 O at 1.89 Å [GaF₅O octahedron, angles 79 to 101°]", "O": "2 Ga at 1.89 Å (100° apart) and 1 Bi at 2.13 Å", "F1": "2 Ga at 1.98 Å (95° apart) and 1 Bi at 2.64 Å", "F2 and F3": "2 Ga at 1.93 to 1.94 Å (101° apart)", "F4": "1 Ga at 1.89 Å and 1 Bi at 2.28 Å (Ga–F–Bi 140°)"}, "shortest_distances_of_other_pairs_Å": {"Ga–Ga": 2.91, "Bi–Ga": 3.65}, "lowest_mixture_of_other_formulas": [{"formula": "GaF3", "space_group": "R-3c", "share_of_atoms": 0.485, "formation_energy_eV_per_atom": -2.903, "structure_is_from": "the Materials Project"}, {"formula": "BiF3", "space_group": "Pnma", "share_of_atoms": 0.364, "formation_energy_eV_per_atom": -2.612, "structure_is_from": "the Materials Project"}, {"formula": "Ga2O3", "space_group": "C2/m", "share_of_atoms": 0.151, "formation_energy_eV_per_atom": -2.087, "structure_is_from": "the Materials Project"}], "energy_above_that_mixture_meV_per_atom": 66}, "notes_on_the_results": {"notes": ["Through its 1 O and 5 F, Bi shares corners with 8 Ga. Through its 1 O and 5 F, Ga shares edges with 2 Ga, and corners with 4 Bi.", "The formation energy is relative to rhombohedral Bi, α-Ga, O₂ molecules and F₂ molecules.", "No moments survive from a start with parallel spins.", "The band gap is indirect, from a point near k = (0.32, 0, 0.62) to the zone-boundary point k = (0, 0.5, 0.5). The least direct gap lies at the zone-boundary point k = (0, 0.5, 0.5). Here k is in the reciprocal axes of the conventional cell.", "Without spin–orbit coupling, a wide gap in r²SCAN of an oxide of Bi is typically within about 10% of the measured edge of absorption."]}, "run_times": {"relaxation_and_ground_state": ["r²SCAN single point, 3 runs (11 atoms): from 9 s (4×4×4 k-mesh, spin-polarised) to 23 s (256 k-points) on 4 vCPUs (AMD EPYC), summing to 43 s.", "r²SCAN relaxation (11 atoms, 4×4×4 k-mesh, 6 steps): 27 s on 4 vCPUs (AMD EPYC).", "r²SCAN single point with band energies, 3 runs (11 atoms, 4×4×4 k-mesh): from 14 s (bands at 15 k-points) to 22 s (bands at 75 k-points) on 4 vCPUs (AMD EPYC), summing to 57 s.", "r²SCAN+SOC single point with band energies (11 atoms, 45 k-points, bands at 9 k-points): 23 s on 4 vCPUs (AMD EPYC).", "r²SCAN+SOC single point with band energies (11 atoms, 45 k-points, with a search for the band edges over many further k-points): 14 s on 16 vCPUs (AMD EPYC).", "Together these used 14 vCPU-minutes."]}}